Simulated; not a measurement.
{"formula": "K3Mo(PO4)2", "space_group": "P-3m1", "property": "effective masses", "method": {"name": "r²SCAN+U without spin–orbit coupling or phonons, as the bare bands' conductivity masses, averaged over each edge's carriers at 300 K", "program": "The DFT code and BoltzTraP2 26.3.1", "known_error": "We have no test on magnets, whose masses depend strongly on the functional and the U."}, "notes": ["A carrier's mass is the harmonic mean over directions.", "The distance to the next band is the least at one k-point, among the states within 0.1 eV of the edge.", "The masses are averaged over magnetic domains.", "The moments are held in their order, which a real crystal may have lost at 300 K. Another order, even of nearly the same energy, can halve or double a heavy mass.", "Values are capped at 50 mₑ. A heavier mass is only rough, and the interpolation's noise can make it far too light.", "These masses can depend strongly on the U, and with the same U two codes differed by a quarter in one of our tests. Real carriers in such a crystal may hop as small polarons, which are left out.", "The remaining notes are on the crystal's structure and ground state.", "The gap in r²SCAN+U may be too narrow, but a U on Mo or W can also open a gap in a crystal that is really a metal.", "r²SCAN+U can choose the wrong magnetic order, or give one to a crystal that really has none."], "caution": "The crystal's structure or ground state is in some doubt; see the notes after the results.", "structure": {"cell": {"a": 5.499, "c": 7.501}, "sites": [["K", "1a", 0, 0, 0], ["K", "2d", "1/3", "2/3", 0.2779], ["Mo", "1b", 0, 0, 0.5], ["P", "2d", "1/3", "2/3", 0.7372], ["O", "2d", "1/3", "2/3", 0.9374], ["O", "6i", 0.1803, 0.8197, 0.6659]], "relaxed_in": "r²SCAN+U (U = 2.7 eV on Mo)", "starting_structure": "a calculated one from the Alexandria database"}, "values": {"electron_mass_mₑ": 2.7, "electron_masses_by_direction_mₑ": {"in the ab plane": 1.8, "along c": "over 50"}, "electron_density_of_states_mass_mₑ": 6.7, "effective_density_of_conduction_states_at_300_K_per_cm3": 4.4e+20, "distance_to_the_next_conduction_band_of_its_spin_eV": 0.08, "hole_mass_mₑ": 2.6, "hole_masses_by_direction_mₑ": {"in the ab plane": 1.7, "along c": "over 50"}, "hole_density_of_states_mass_mₑ": 8.1, "effective_density_of_valence_states_at_300_K_per_cm3": 5.8e+20, "distance_to_the_next_valence_band_of_its_spin_eV": 0.2}, "ground_state": {"method": "r²SCAN+U", "program": "dft", "energy_above_hull_meV_per_atom": 0, "magnetic_order": "antiferromagnetic"}, "notes_on_the_results": {"notes": ["Electrons: 1.84 mₑ in the ab plane and 280 along c, with a harmonic mean of 2.74. Their density-of-states mass, with all bands and valleys, is 6.72 mₑ. At the edge's own wavevector, the next band of its spin lies 0.16 eV higher. Among the states within 0.1 eV of the edge, that vertical distance falls to about 0.08 eV.", "Holes: 1.73 mₑ in the ab plane and 280 along c, with a harmonic mean of 2.58. Their density-of-states mass, with all bands and valleys, is 8.14 mₑ. At the edge's own wavevector, the next band of its spin lies 0.27 eV lower. Among the states within 0.1 eV of the edge, that vertical distance falls to about 0.20 eV.", "The magnetic cell is twice as large as the crystal's primitive cell. That folds the bands, so the next band can be the same one, brought from another wavevector.", "The remaining notes are on the crystal's structure and ground state.", "A non-collinear magnetic order, of which none was calculated, is likely to be lower."]}, "run_times": {"this_property": ["r²SCAN+U single point with band energies, 6 runs (28 atoms, 144 k-points, spin-polarised): from 22 s (bands at 40 k-points) to 2.7 min (bands at 287 k-points) on 16 vCPUs, summing to 8.6 min.", "BoltzTraP2, band interpolation and Boltzmann transport (28 atoms, 16 bands, 547 irreducible k-points): 8 s on 4 vCPUs (Intel Xeon).", "Together these used 2.3 vCPU-hours."]}}